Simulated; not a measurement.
{"formula": "Rb2SbF5", "space_group": "Cmcm", "property": "electronic permittivity and Born charges", "method": {"name": "HSE06 perturbation theory, with the ions held, on the structure from r²SCAN", "program": "dft", "known_error": "In our tests of HSE06 on 19 crystals without moments, the electronic permittivity was typically 2% from the measured one, and at worst 35% too low."}, "notes": ["The indices and the reflectance, at normal incidence, hold well below the gap and above the vibrations, and the polarisability is by Clausius and Mossotti's relation. A single permittivity is a mean over directions, and the single index and the reflectance follow from the mean electronic permittivity. The principal indices are listed lowest first, and the birefringence is their spread.", "Tensors have x along a and y in the plane of a and b, and a Born tensor is that of the atom at its site's listed position, with a row for each direction of the field. An element's sites are numbered in the structure's order.", "The structure's stability wasn't tested in HSE06.", "The values leave out spin–orbit coupling.", "The remaining notes are on the crystal's structure and ground state.", "The gap of a halide in r²SCAN is typically 25 to 35% too narrow, by our tests."], "values": {"electronic_permittivity": 2.28, "refractive_index": 1.51, "principal_refractive_indices": [1.476, 1.524, 1.526], "birefringence": 0.05, "reflectance_below_the_gap": 0.041, "electronic_polarisability_Å3_per_formula_unit": 10.6, "electronic_permittivity_tensor": [[2.32, 0, 0], [0, 2.18, 0], [0, 0, 2.33]], "born_charges_e": [{"site": "Rb1", "mean": 1.33, "tensor": [[1.42, 0, 0], [0, 1.21, 0], [0, 0, 1.35]]}, {"site": "Rb2", "mean": 1.25, "tensor": [[1.25, 0, 0], [0, 1.27, 0], [0, 0, 1.24]]}, {"site": "Sb", "mean": 3.36, "tensor": [[3.71, 0, 0], [0, 2.59, 0], [0, 0, 3.77]]}, {"site": "F1", "mean": -1.05, "tensor": [[-0.74, 0, 0], [0, -1.71, 0], [0, 0, -0.7]]}, {"site": "F2", "mean": -1.22, "tensor": [[-1.41, 0.27, 0.63], [0.18, -0.84, -0.11], [0.67, -0.23, -1.41]]}]}, "structure": {"cell": {"a": 6.403, "b": 13.658, "c": 6.821}, "sites": [["Rb", "4c", 0, 0.0572, 0.25], ["Rb", "4c", 0, 0.7415, 0.25], ["Sb", "4c", 0, 0.411, 0.25], ["F", "4c", 0, 0.2673, 0.25], ["F", "16h", 0.2317, 0.3829, 0.0417]], "relaxed_in": "r²SCAN", "starting_structure": "a calculated one from the Materials Cloud three-dimensional crystals database, as copied in the data set Massive Atomic Diversity"}, "ground_state": {"method": "r²SCAN", "program": "dft", "energy_above_hull_meV_per_atom": 0, "magnetic_order": "none"}, "run_times": {"this_property": ["HSE06 single point (16 atoms, 3×3×3 k-mesh): 16 s on 16 vCPUs (AMD EPYC).", "HSE06 DFPT permittivity and Born charges with their ground state (16 atoms, 3×3×3 k-mesh, further k-points of its own for the field's response): 45 s on 32 vCPUs (AMD EPYC).", "Together these used 28 vCPU-minutes."]}}